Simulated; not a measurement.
{"formula": "Na2PmYS4", "space_group": "P2/m", "property": "refractive index and optical absorption", "method": {"name": "r²SCAN by independent particles, moved to HSE06's gap, without excitons, local fields, phonons or spin–orbit coupling", "program": "our DFT code", "known_error": "We have no test with 4f electrons held in the core, and in our tests on 54 other crystals with direct gaps over 1.2 eV, it missed the refractive index measured below the gap by 3% on average."}, "notes": ["The 4f electrons of Pm are held in the core, so every transition from or to them is missing, and the real crystal can absorb light below these onsets.", "The onsets share the error of HSE06's gap. In our tests on six semiconductors with 4f electrons in the core, HSE06's gap was narrower than the measured one, mostly an edge of absorption, by 0.35 eV on average and by up to 0.6.", "The remaining notes are on the crystal's structure and ground state.", "Pm is calculated as trivalent, with its 4f electrons held in the core, so their moment and levels are left out. Its PAW file is pslibrary's, regenerated with an added f projector that was set by agreement with VASP.", "The gap in r²SCAN is usually too narrow, but the 4f levels that are left out, above all Pr's and Tb's, can really lie inside a wide gap, and make the real one narrower still."], "structure": {"cell": {"a": 6.989, "b": 4.034, "c": 7.029, "beta": 109.35}, "sites": [["Na", "1a", 0, 0, 0], ["Na", "1e", 0.5, 0.5, 0], ["Pm", "1f", 0, 0.5, 0.5], ["Y", "1g", 0.5, 0, 0.5], ["S", "2m", 0.2504, 0, 0.7327], ["S", "2n", 0.2626, 0.5, 0.2703]], "relaxed_in": "r²SCAN", "starting_structure": "a calculated one from the Alexandria database"}, "values": {"refractive_index_at_long_wavelengths": 2.22, "electronic_permittivity": 4.93, "refractive_index_at_589_nm": 2.33, "refractive_index_at_589_nm_by_polarisation": {"perpendicular to the ab plane": 2.24, "along b": 2.38, "along a": 2.38}, "birefringence_at_long_wavelengths": 0.116, "birefringence_at_589_nm": 0.143, "abbe_number": 14, "onset_of_direct_absorption_at_1_per_μm_eV": 3.8, "onset_above_band_gap_eV": 0.65, "onset_of_direct_absorption_at_10_per_μm_eV": 3.92, "direct_absorption_at_589_nm_per_μm": 0, "efficiency_of_an_ideal_solar_cell_0.5_μm_thick_by_direct_absorption_percent": 0.6}, "ground_state": {"method": "r²SCAN", "program": "our DFT code", "energy_above_hull_meV_per_atom": 4, "magnetic_order_without_4f_moments": "none"}, "notes_on_the_results": {"notes": ["Every transition is moved up by 0.55 eV, which makes the least direct gap 3.15 eV, as in HSE06. That is also its band gap.", "The transition across r²SCAN's least direct gap, at Γ, is weak: its Kane energy 2|p|²/m is 0.05 eV, as a mean over polarisations. That is summed over the 2 transitions within about 0.03 eV of the lowest. The first transition at that point whose mean Kane energy is 1 eV or more lies 0.75 eV higher.", "Direct absorption that is under 1 per μm, but can still matter in a thick piece, begins at the least direct gap of 3.15 eV.", "Some polarisation reaches 1 per μm at 3.76 eV, and at 3.85 eV all of them do, a spread of 0.09 eV. The first polarisation lies along b and the last at 18° from c, 90° apart.", "Up to 10 eV, the mean ε₂, smoothed by 0.1 eV, has peaks of 8.0 at 4.5 eV and 9.5 at 7.1 eV.", "Sunlight (AM1.5G) offers 1.2 mA/cm² above the band gap of 3.15 eV, of which a film 500 nm thick on a mirror, with no reflection at its front, absorbs 0.3. With only the radiative loss of a perfect absorber with that gap, a film's efficiency would be 0.6%."]}, "run_times": {"this_property": ["Our DFT code, HSE06 single point with band energies (8 atoms, 54 k-points, bands at 6 k-points): 73 s on 16 vCPUs (Intel Xeon).", "Our DFT code, r²SCAN single point with independent-particle optics (8 atoms, 96 k-points, 24-point k-mesh for the optics, 78 bands, k·p interpolation between the k-points): 81 s on 4 vCPUs (Intel Xeon).", "Our DFT code, r²SCAN single point with independent-particle optics (8 atoms, 96 k-points, 1 k-point for the optics, 27 empty bands): 12 s on 4 vCPUs (Intel Xeon).", "Together these used 26 vCPU-minutes."]}}